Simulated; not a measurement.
{"formula": "K2CeSi6O15", "space_group": "C2/c", "property": "Bader charges", "method": {"name": "r²SCAN, with Bader's analysis of the density", "program": "our DFT code", "known_error": "In our tests on over 100 crystals, our DFT code's and VASP's mean charges of an element differed by 0.01 e in the median, and by about 0.3 e at most, in perchlorates, where our DFT code's match a calculation with all the electrons."}, "notes": ["Sites are numbered by element in the order of the structure's list, and are given only where an element's atoms differ by 0.05 e or more.", "A Bader charge is not an oxidation state: in a salt it's usually smaller, and in an alloy it also counts how the atoms share the space.", "Our own script averages the atoms' charges, and gives any maximum of the density on a bond between two like atoms of a non-metal or metalloid to those atoms.", "The remaining notes are on the crystal's structure and ground state.", "The gap in r²SCAN is typically 20 to 30% too narrow, by our tests."], "structure": {"cell": {"a": 17.609, "b": 8.726, "c": 11.868, "beta": 132.15}, "sites": [["K", "8f", 0.0771, 0.1749, -0.0013], ["Ce", "4e", 0, 0.166, 0.25], ["Si", "8f", 0.0958, 0.4673, 0.7732], ["Si", "8f", 0.1651, 0.2618, 0.6444], ["Si", "8f", 0.225, 0.0307, 0.8777], ["O", "4e", 0, 0.6067, 0.25], ["O", "8f", 0.0809, 0.3527, 0.2426], ["O", "8f", 0.0916, 0.149, 0.5027], ["O", "8f", 0.0952, 0.3727, 0.6548], ["O", "8f", 0.1064, 0.021, 0.7929], ["O", "8f", 0.202, 0.4245, 0.9436], ["O", "8f", 0.2364, 0.3695, 0.6372], ["O", "8f", 0.2443, 0.1648, 0.8027]], "relaxed_in": "r²SCAN", "starting_structure": "a measured one from the Crystallography Open Database"}, "values": {"mean_charges_e": {"K": 0.89, "Ce": 2.51, "Si": 3.34, "O": -1.62}, "charges_of_unlike_sites_e": {"O1": -1.69, "O2": -1.49, "O3": -1.53, "O4": -1.69, "O5": -1.53, "O6": -1.69, "O7": -1.7, "O8": -1.69}, "mean_basin_volumes_Å3": {"K": 20.1, "Ce": 15.9, "Si": 2.8, "O": 17.7}}, "ground_state": {"method": "r²SCAN", "program": "our DFT code", "energy_above_hull_meV_per_atom": 0, "magnetic_order": "none"}, "run_times": {"this_property": ["Our DFT code, r²SCAN single point with Bader charges (48 atoms, 72 k-points): 50 s on 16 vCPUs (AMD EPYC)."]}}